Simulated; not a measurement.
{"step": "Ti(CH3C(CH2)CH3)CpCl2* → TiCpCl2* + CH3C(CH2)CH3*", "abbreviations": {"Cp": "cyclopentadienyl, C5H5"}, "face": "Al₃Ti(110)", "about": "Part of a network of reactions for the thermal atomic layer deposition of Al3Ti on itself. The slab was cut from the crystal at rev-vdW-DF2's lattice (a = 3.833, c = 8.610 Å), and is 8.1 Å thick, with its lowest 57% of atoms held and Al outermost. In rev-vdW-DF2 it had the lowest surface energy of 23 endings of 9 low-index faces that aren't polar, each in its smallest cell, at chemical potentials midway between those of the film's equilibria with its two neighbouring solids. In rev-vdW-DF2's tests of this slab with Cl, CO and an adatom, a finer k-mesh than the energies' moved an energy of adsorption by up to 0.03 eV (1.9%), a wider cell (where the site was the same) by 0.007 eV (0.5%), and more held layers by 0.07 eV (4.5%), where the percentages are of those energies' mean size.", "method": "Plane-wave PAW DFT in our DFT code. rev-vdW-DF2 made the structures and vibrations, from starts that learned potentials proposed, and r²SCAN+rVV10, optB88-vdW and RPBE are single points on those structures. optB88-vdW is close kin to rev-vdW-DF2, so their agreement shows little, and RPBE has no dispersion, so it binds large fragments too weakly. A star marks what is adsorbed. Each fragment is alone in its cell on a clean face, where a film that grows is crowded and rough. Energies are electronic, with no zero-point energy unless they say so. The slab is Al88Ti24, with its lowest 64 atoms held, in a cell of 1.87 nm² by 27.5 Å, with a dipole correction. Its k-mesh is 2×2 shifted for structures and 2×2 shifted for energies, which are extrapolated from a Gaussian smearing of 0.2 eV. Each energy had a search for lower electronic states. rev-vdW-DF2's also tested for a magnet, and the other methods have spin only where it found one. Wavenumbers are with the slab held still, so by the reduced mass the stretch of a bond to one of its atoms is too low, by up to about half where that atom is much the lighter. Reactants and products are each at their lowest found, and apart, from runs that aren't among those timed here. Atoms count as bonded within 1.22 times the sum of their covalent radii plus 0.1 Å, and hollows of different stacking aren't told apart.", "search": "The learned potential PET-MAD began 32 scans, and refined the lowest, which it also tried at 24 other places. Another learned potential climbed from 32 copies of the lowest tops. A second search began from a low pose of Ti(CH3C(CH2)CH3)CpCl2* that DFT had relaxed. DFT tried 2 of the lowest paths, and a lower one may exist. Moves between sites and conformers are taken to be faster than the step. One calculator jumped between all these structures, which is the likely cause of any warning on its trajectory's energy.", "known_errors": ["Against 15 barriers of small molecules on Ru, Rh, Ir and NiAl, derived from measurements (three are those of functionals that match molecular beams, one of them RPBE), the mean absolute error was 0.41 eV (46% of the mean size) in rev-vdW-DF2, 0.50 (55%) in r²SCAN+rVV10, 0.35 (39%) in optB88-vdW and 0.16 (18%) in RPBE. On average rev-vdW-DF2 put the 7 from the gas 0.56 eV (77%) too low, the 5 splittings on the surface 0.29 eV (31%) too low and the 3 recombinations 0.28 eV (22%) too high. In rev-vdW-DF2, 29 differences between them of over 0.2 eV (0.87 on average) were 58% off, and 86% had the right sign. So rev-vdW-DF2 missed our pass mark (0.2 eV and 25%, with differences under 50% off and 85% right in sign). RPBE met it. Trends between faces are barely tested. No measured case had a halogen, a precursor or a large ligand, or was on Mo or a silicide.", "In all 26 whole reactions that were checked against tabulated enthalpies (of metal halides, carbonyls and RuO₄), all four methods put the way from the gaseous precursor to the film too far uphill, by a mean 1.6 to 1.9 eV a molecule (47% to 57% of the mean size). Their spread doesn't show this error, and how it's shared among the steps is unknown.", "A random 162 steps were searched again on PET-MAD alone, about three times as hard and from another seed. In rev-vdW-DF2 its top was over 0.1 eV lower (about 14% of a typical barrier) in 24, and that much higher in 11. Only 10 of the lower ones were converged saddles that lead to the products, and those were at most 0.5 eV lower.", "As a test of the program alone, VASP made r²SCAN+rVV10 single points on the same structures for 1099 steps of smaller fragments without spin. Its barriers differed from our DFT code's by a mean 0.004 eV (0.6% of their mean size), and by at most 0.03."], "outcome": "The top is a saddle that was converged on DFT's forces, with a negative curvature along its mode. DFT relaxations from its two sides gave the structures before and after it. Those could stop at 0.05 eV/Å, so either may be a shelf and no true minimum.", "top_above_the_reactants_eV": {"rev-vdW-DF2": 0.5, "r²SCAN+rVV10": 0.22, "optB88-vdW": 0.37, "RPBE": -0.31, "range": "0.81 eV, 231% of their mean size (0.28 eV without RPBE)"}, "reaction_energy_eV": {"rev-vdW-DF2": -0.9, "r²SCAN+rVV10": -1.14, "optB88-vdW": -0.9, "RPBE": -1.51, "range": "0.61 eV, 55% of their mean size (0.24 eV without RPBE)", "signs": "agree"}, "rates": {"about": "By transition-state theory, at kT/h over the highest in free energy of the top and the two sides, with no tunnelling, diffusion or count of equivalent paths. Where two fragments meet, a constant is per site, and is to be multiplied by both coverages. The adsorbate's atoms vibrate harmonically on a rigid slab, with imaginary modes and those under 50 cm⁻¹ raised to that, which understates the entropy of what is loosely bound.", "°C": [200, 300, 400], "forward": {"rev-vdW-DF2_zero_point_change_to_the_top_eV": 0.08, "rev-vdW-DF2_prefactor_over_the_top_at_300_°C_per_s": "3.3e+14", "log10_rate_constant_per_s": {"rev-vdW-DF2": [8.3, 9.4, 10.2], "r²SCAN+rVV10": [11.3, 11.9, 12.3], "optB88-vdW": [9.8, 10.6, 11.2], "RPBE": [13.0, 13.1, 13.1], "range": [4.7, 3.7, 2.9], "range_without_RPBE": [3.0, 2.5, 2.1]}}, "backward": {"rev-vdW-DF2_zero_point_change_to_the_top_eV": 0.0, "rev-vdW-DF2_prefactor_over_the_top_at_300_°C_per_s": "2.7e+12", "log10_rate_constant_per_s": {"rev-vdW-DF2": [-2.6, 0.1, 1.9], "r²SCAN+rVV10": [-2.0, 0.5, 2.3], "optB88-vdW": [-1.0, 1.4, 3.0], "RPBE": [-4.3, -1.6, 0.3], "range": [3.3, 3.0, 2.7], "range_without_RPBE": [1.6, 1.3, 1.1]}}}, "in_rev-vdW-DF2": {"apart": {"Ti(CH3C(CH2)CH3)CpCl2*": "Ti to 4 Al and 1 Ti; C to 1 Al (×3); Cl to 1 Al (×2)", "TiCpCl2*": "Ti to 4 Al and 1 Ti; Cl to 1 Al (×2)", "CH3C(CH2)CH3*": "no bond to the slab"}, "along_the_path": {"before": {"eV_against_the_top_on_the_structures_mesh": -0.13, "parting_Ti1–C2_Å": 2.35, "bonded": "Cl to 1 Al (×2)"}, "top": {"eV_against_the_top_on_the_structures_mesh": 0.0, "parting_Ti1–C2_Å": 2.85, "bonded": "Cl to 1 Al (×2)"}, "after": {"eV_against_the_top_on_the_structures_mesh": -0.9, "parting_Ti1–C2_Å": 5.12, "bonded": "Ti to 5 Al; Cl to 1 Al (×2)"}}, "at_the_top": {"bonds_to_the_slab_Å": {"Cl24–Al(s)": [2.38], "Cl25–Al(s)": [2.39]}, "own_bonds_Å": {"C2–C5": 1.35, "C5–C6": 1.5, "C5–C10": 1.5, "Ti1–C14": 2.39, "Ti1–C16": 2.37, "C14–C16": 1.42, "Ti1–C18": 2.31, "C16–C18": 1.42, "Ti1–C20": 2.31, "C18–C20": 1.42, "Ti1–C22": 2.35, "C14–C22": 1.42, "C20–C22": 1.42, "Ti1–Cl24": 2.43, "Ti1–Cl25": 2.45}, "bader_charge_e": -0.64, "bader_charges_e": {"Ti1": 1.48, "C2": -0.14, "C5": -0.01, "C6": 0.01, "C10": 0.02, "C14": -0.16, "C16": -0.14, "C18": -0.15, "C20": -0.15, "C22": -0.15, "Cl24": -0.81, "Cl25": -0.81}, "work_function_eV": {"clean": 4.31, "with_it": 3.84}, "moment_of_the_cell_μB": 1.37, "largest_move_of_a_slab_atom_Å": 0.13, "wavenumbers_cm-1": "51i 32 34 49 55 65 67 70 97 106 114 121 140 153 176 189 194 216 226 252 295 322 362 389 432 446 588 590 711 780 794 796 813 823 827 842 873 892 931 960 979 1004 1005 1047 1051 1052 1055 1122 1247 1272 1349 1354 1356 1362 1376 1406 1416 1419 1425 1427 1442 1603 2889 2905 2952 2957 3036 3037 3044 3110 3124 3130 3134 3139 3149", "structure_Å": "Ti1 0.00 0.00 2.89; C2 1.70 -1.27 4.79; H3 0.82 -1.57 5.37; H4 2.10 -0.27 4.97; C5 2.41 -2.18 4.09; C6 3.69 -1.85 3.40; H7 4.50 -2.50 3.77; H8 3.99 -0.80 3.54; H9 3.61 -2.06 2.32; C10 1.97 -3.61 3.99; H11 1.02 -3.80 4.49; H12 1.88 -3.92 2.93; H13 2.75 -4.27 4.43; C14 -1.81 1.57 2.96; H15 -2.22 2.00 2.06; C16 -0.73 2.09 3.72; H17 -0.17 2.99 3.49; C18 -0.48 1.20 4.81; H19 0.28 1.33 5.57; C20 -1.41 0.13 4.71; H21 -1.48 -0.72 5.39; C22 -2.22 0.35 3.57; H23 -3.02 -0.30 3.21; Cl24 -0.69 -2.30 2.50; Cl25 2.11 1.19 2.51; Al(s) -0.61 -2.08 0.13; Al(s) 2.09 1.32 0.12"}}, "notes": ["Whatever has over nine atoms other than H is in a wider cell than the rest. Each energy is taken against its own cell's clean slab.", "In RPBE the top lies below the reactants or the products, so the barrier is only the rise to the higher of those."], "doubts": ["Some of these results are doubtful; see the notes after them."], "notes_on_the_results": {"doubts": ["TiCpCl2* has a moment in r²SCAN+rVV10 that differs from rev-vdW-DF2's by over 2 μB, so that energy may include the slab's own magnetism."]}, "run_times": ["a search for a fragment's poses with the learned potential PET-MAD (137 atoms): 1,534 s on 16 vCPUs (AMD EPYC).", "a search for a step's saddles with the learned potential PET-MAD, 2 runs (137 atoms): 1,938 to 3,266 s each on 16 vCPUs (Intel Xeon).", "rev-vdW-DF2 search for a saddle and its ends in our DFT code, with the learned potential PET-MAD choosing the steps, 3 runs (137 atoms): 312 to 1,942 s each on 16 vCPUs (AMD EPYC, Intel Xeon).", "rev-vdW-DF2 relaxation of a slab in our DFT code (112 atoms): 39 s on 16 vCPUs (AMD EPYC).", "rev-vdW-DF2 single point on a slab in our DFT code, with a search for lower electronic states, 3 runs (112 to 137 atoms): 21 to 880 s each on 16 vCPUs (AMD EPYC, Intel Xeon).", "r²SCAN+rVV10 single point on a slab in our DFT code, with a search for lower electronic states, 2 runs (112 to 137 atoms): 121 to 1,396 s each on 16 vCPUs (AMD EPYC).", "optB88-vdW single point on a slab in our DFT code, with a search for lower electronic states, 2 runs (112 to 137 atoms): 41 to 220 s each on 16 vCPUs (AMD EPYC, Intel Xeon).", "RPBE single point on a slab in our DFT code, with a search for lower electronic states, 2 runs (112 to 137 atoms): 27 to 138 s each on 16 vCPUs (AMD EPYC).", "searches for saddles and their ends with a learned potential, and not DFT (137 atoms): 10 s on one shared H100.", "rev-vdW-DF2 force constants of an adsorbate by finite differences in our DFT code, 5 runs (137 atoms): 1,162 to 3,942 s each on 16 vCPUs (AMD EPYC, Intel Xeon)."]}